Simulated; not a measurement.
{"formula": "ScAuGe", "space_group": "P6_3mc", "property": "surface energy and work function", "of": {"face": "(0 0 0 1)", "terminations": ["Au, with Ge at 0.71 Å beneath it as cut", "Sc, with Ge at 1.40 Å beneath it as cut"]}, "method": {"name": "r²SCAN on a slab", "program": "dft", "known_error": "In our r²SCAN tests, work functions were 0.2 eV too low on average and up to 0.7 (37 faces of 16 crystals), and five elements' mean surface energies within 21% of measurement; compounds' are untested."}, "notes": ["The surface stress is rough: in our test on one face of a metal, it went from 0.8 to 1.9 N/m with the mesh and the thickness.", "The cut breaks 18.5 Sc–Au (2.84 Å), 18.5 Sc–Ge (3.24 Å), 6.2 Au–Ge (2.75 Å) and 6.2 Sc–Sc (3.46 Å) bonds per nm², for the two new faces together.", "The slab's two sides differ, so its energy and stress are their means, and any pair of numbers is in the order of the terminations.", "The slab is bare and stoichiometric. A learned potential (PET-OMat) chose its cut and starting positions, from which r²SCAN relaxed it, with its middle held. A reconstruction may have been missed, and no other thickness was tried.", "The values leave out spin–orbit coupling."], "values": {"mean_surface_energy_J_per_m2": 1.39, "work_function_eV": [4.92, 3.29], "mean_tensile_surface_stress_averaged_over_directions_N_per_m": 0.2, "outer_atoms_move_out_from_slab_middle_A": [{"Au": -0.46}, {"Sc": -0.23}]}, "structure": {"cell": {"a": 4.324, "c": 6.914}, "sites": [["Sc", "2a", 0, 0, 0], ["Au", "2b", "1/3", "2/3", 0.1949], ["Ge", "2b", "1/3", "2/3", 0.7979]], "relaxed_in": "r²SCAN", "starting_structure": "a measured one from the Crystallography Open Database", "slab": {"atoms": 12, "thickness_A": 13.8, "surface_cell": {"a": 4.32, "b": 4.32, "gamma": 120.0}}}, "ground_state": {"method": "r²SCAN", "program": "dft", "energy_above_hull_meV_per_atom": 0, "magnetic_order": "none"}, "notes_on_the_results": {"notes": ["Another cut of this face gives 1.44 J/m², as the mean of its two sides."]}, "run_times": {"this_property": ["The learned potential PET-OMat, first guess at the structure, which DFT may not use (6 atoms): 7 s on 4 vCPUs (AMD EPYC).", "The learned potential PET-OMat, screening and relaxations of candidate slabs, 3 runs (at most 112 atoms): from 33 s (1 face) to 3.3 min (12 faces) on 16 vCPUs, summing to 4.7 min.", "r²SCAN relaxation in a fixed cell, 6 runs (cell with vacuum): from 13 s (12 atoms, 81 k-points, 5 steps) to 7.8 min (60 atoms, 20 k-points, 9 steps) on 16 vCPUs (AMD EPYC), summing to 15 min.", "r²SCAN single point, 7 runs: from 37 s (12 atoms, 1,040 k-points) to 3.6 min (60 atoms, 42 k-points, cell with vacuum) on 16 vCPUs, summing to 12 min.", "r²SCAN single point, 4 runs: from 18 s (6 atoms, 1,690 k-points) to 80 s (6 atoms, 1,872 k-points) on 4 vCPUs (AMD EPYC), summing to 3.4 min.", "Together these used 8.5 vCPU-hours.", "These runs were for 6 cuts of its faces together."]}}